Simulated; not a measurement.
{"formula": "Na2W2O7", "space_group": "Cmce", "property": "relaxed structure and ground state", "method": {"name": "HSEsol", "program": "dft", "in_general": "The crystal is relaxed with density functional theory in a plane-wave PAW code, using HSEsol, a hybrid of PBEsol with a quarter of exact exchange at short range, with spin. DFT starts from a learned potential's guess (PET-MAD or PET-OMat) where that lies near the starting structure, and from the starting structure too where the guess goes far. A few collinear magnetic orders are tried wherever a moment survives, and the relaxation keeps the starting symmetry unless such an order lowers it. All this is at 0 K, for perfectly ordered crystals, without zero-point energy, spin–orbit coupling, a Hubbard U or long-range dispersion forces. Here r²SCAN relaxes each crystal first and searches its magnetic orders. HSEsol then relaxes it again on a coarser k-mesh, and its energy is corrected to the usual mesh by the change that r²SCAN shows between the two. In HSE06, where we tested it, that leaves an error of about 2 meV per atom in an insulator, and up to 20 in a metal. Where both functionals give a crystal no moments and a gap of over 0.15 eV, and r²SCAN shows that the coarser mesh displaces its structure, that is corrected in the same way.", "caveats": ["HSEsol keeps HSE06's screening length, which HSE06's authors chose partly by its agreement with 13 solids' measured band gaps, and this crystal may have been among them."]}, "values": {"volume_Å3_per_atom": 14.2, "density_g_per_cm3": 5.59, "formation_energy_eV_per_atom": -2.188, "band_gap_eV": 5.55, "least_direct_gap_eV": 5.57, "magnetic_order": "none"}, "structure": {"cell": {"a": 7.175, "b": 11.839, "c": 14.711}, "sites": [["Na", "8d", 0.251, 0, 0], ["Na", "8f", 0, 0.1694, 0.3456], ["W", "8e", 0.25, 0.4115, 0.25], ["W", "8f", 0, 0.2471, 0.5861], ["O", "8f", 0, 0.1236, 0.0307], ["O", "8f", 0, 0.1265, 0.7807], ["O", "8f", 0, 0.1405, 0.5032], ["O", "16g", 0.2024, 0.0033, 0.3383], ["O", "16g", 0.2027, 0.2335, 0.6562]], "relaxed_in": "HSEsol", "starting_structure": "a measured one from the Crystallography Open Database", "before_relaxation": {"space_group": "Cmce", "cell": {"a": 7.216, "b": 11.899, "c": 14.716}, "sites": [["Na", "8d", 0.2493, 0, 0], ["Na", "8f", 0, 0.1741, 0.3443], ["W", "8e", 0.25, 0.4139, 0.25], ["W", "8f", 0, 0.2469, 0.5854], ["O", "8f", 0, 0.1245, 0.0289], ["O", "8f", 0, 0.1256, 0.7816], ["O", "8f", 0, 0.141, 0.5019], ["O", "16g", 0.1991, 0.0073, 0.3361], ["O", "16g", 0.2042, 0.2323, 0.6554]]}}, "measured": ["Measured at an unlisted temperature: a = 7.216 Å, b = 11.899 Å and c = 14.716 Å (Okada et al., Acta Crystallographica B 31, 1200, 1975; COD 2106575). The relaxed volume is 1.1% smaller. In the measured cell, the relaxed fractional coordinates put every atom within 0.07 Å of its measured place."], "notes_on_the_results": {"notes": ["Relaxed Na₂W₂O₇: space group Cmce, 44 atoms in the primitive cell, 14.20 Å³ per atom, 5.59 g/cm³", "Neighbours: Na1 has 6 O (2 at 2.36, 2 at 2.40 and 2 at 2.44 Å) [NaO₆ octahedron, angles 81 to 108°]. Na2 has 6 O at 2.34 to 2.60 Å. W1 has 6 O (2 at 1.73, 2 at 1.90 and 2 at 2.23 Å) [WO₆ octahedron, uneven bonds, angles 79 to 102°]. W2 has 4 O (1 at 1.73, 1 at 1.76 and 2 at 1.79 Å) [WO₄ tetrahedron]. O1 and O4 have 1 W at 1.73 Å and 2 Na at 2.36 to 2.45 Å. O2 has 2 W at 1.90 Å (141° apart) and 1 Na at 2.60 Å. O3 has 1 W at 1.76 Å and 3 Na (1 at 2.34 and 2 at 2.44 Å). O5 has 2 W at 1.79 and 2.23 Å and 1 Na at 2.42 Å. The shortest Na–Na distance is 3.52 Å, W–W 3.54 Å and Na–W 3.65 Å.", "Formation energy: −2.188 eV per atom, from bcc Na (space group Im-3m), bcc W (space group Im-3m) and O₂ molecules.", "Magnetism: no moments.", "r²SCAN had relaxed the crystal to 14.35 Å³ per atom.", "Band gap (HSEsol): 5.55 eV, indirect, from a point near k = (0.67, 0, 0) to a point near k = (0.49, 0.03, 0.16). At their nearest, the two edges' k-points lie 0.17 Å⁻¹ apart. The least direct gap is 5.57 eV, at a point near k = (0.5, 0.01, 0). On this structure r²SCAN's gap is 4.50 eV, and its least direct gap is 4.51 eV. Here k is in the reciprocal axes of the conventional cell."]}, "run_times": {"this_calculation": ["The learned potential PET-MAD, first guess at the structure, which DFT may not use (44 atoms): 14 s on 4 vCPUs (AMD EPYC).", "r²SCAN single point, 3 runs (44 atoms): from 9 s (16 k-points, spin-polarised) to 15 s (64 k-points) on 16 vCPUs (AMD EPYC), summing to 39 s.", "r²SCAN single point (44 atoms, 12 k-points): 14 s on 4 vCPUs (AMD EPYC).", "r²SCAN relaxation (44 atoms, 16 k-points, 6 steps): 12 s on 16 vCPUs (AMD EPYC).", "HSEsol relaxation (44 atoms, 12 k-points, 5 steps): 10 min on 16 vCPUs (AMD EPYC).", "r²SCAN single point with band energies, 3 runs (44 atoms, 16 k-points): from 19 s (bands at 14 k-points) to 21 s (bands at 48 k-points) on 16 vCPUs (AMD EPYC), summing to 60 s.", "HSEsol single point with band energies (44 atoms, 12 k-points, bands at 2 k-points): 2.5 min on 16 vCPUs (AMD EPYC).", "Together these used 3.9 vCPU-hours."]}}